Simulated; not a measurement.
{"formula": "ScZrIr", "space_group": "Pnma", "property": "relaxed structure and formation energy", "method": {"name": "r²SCAN", "program": "dft", "known_error": "On alloys and other crystals with few anions or none in our tests, it missed measured formation enthalpies by 0.05 eV per atom and volumes by 1.5% on average. Its competing phases and elements may have used any of our builds. Put on one zero, their energies agreed within 0.13 meV per atom in nine of ten, but about one magnetic run in fifty ended in another state."}, "notes": ["A learned potential took the relaxation's first steps, and DFT finished it. No distortion of lower symmetry was looked for, except any that an order of spins or orbitals brings, so the crystal may be unstable against one.", "The values with spin–orbit coupling rest on a further run, with no atom moved. All the others leave it out.", "The hull is built from a list of measured and predicted phases of these elements, in the same method. Most of those were relaxed by a learned potential and then loosely by DFT, which in a few left the potential's cell as it was.", "In our tests the cohesive energies of 22 transition metals missed by 0.4 eV per atom on average, and a compound carries its elements' errors in proportion.", "The states at the Fermi level are averaged over about 0.1 eV.", "The formation energy is relative to hcp Sc (ferromagnetic in r²SCAN, unlike the real metal; the moments lower that metal by about 40 meV per Sc atom), ω-Zr (lower in r²SCAN than its usual form) and fcc Ir.", "Our list of phases has no other structure of this formula, so none was compared."], "structure": {"cell": {"a": 6.681, "b": 4.521, "c": 8.082}, "sites": [["Sc", "4c", 0.0096, 0.25, 0.1753], ["Zr", "4c", 0.149, 0.25, 0.5821], ["Ir", "4c", 0.2526, 0.25, 0.9142]], "relaxed_in": "r²SCAN", "before_relaxation": {"source": "a guess, made by putting other elements into another crystal's structure, and relaxing or resizing it with learned potentials", "space_group": "Pnma", "cell": {"a": 6.624, "b": 4.569, "c": 8.059}, "sites": [["Sc", "4c", 0.008, 0.25, 0.1767], ["Zr", "4c", 0.15, 0.25, 0.5862], ["Ir", "4c", 0.2521, 0.25, 0.9171]]}}, "values": {"formation_energy_eV_per_atom": -0.838, "energy_above_hull_meV_per_atom": 0, "cohesive_energy_eV_per_atom": 6.45, "band_gap_eV": 0.0, "states_at_fermi_level_per_eV_per_atom": 0.89, "unenhanced_sommerfeld_coefficient_mJ_per_K2_per_mol_of_atoms": 2.1, "density_g_per_cm3": 8.93, "volume_Å3_per_atom": 20.34, "magnetic_order": "none", "formation_energy_with_spin_orbit_eV_per_atom": -0.837, "band_gap_with_spin_orbit_eV": 0.0, "states_at_fermi_level_with_spin_orbit_per_eV_per_atom": 0.91, "dimensions_of_bonding": 3, "is_polar": false, "nearest_neighbours_Å": {"Zr–Ir": 2.65, "Sc–Ir": 2.66}, "neighbours": {"Sc": "5 Ir (1 at 2.66, 2 at 2.95 and 2 at 3.37 Å), 6 Zr at 3.17 to 3.42 Å and 4 Sc (2 at 3.55 and 2 at 3.63 Å)", "Zr": "4 Ir (1 at 2.65, 2 at 2.72 and 1 at 2.77 Å), 6 Sc at 3.17 to 3.42 Å and 2 Zr at 3.29 Å", "Ir": "4 Zr (1 at 2.65, 2 at 2.72 and 1 at 2.77 Å) and 5 Sc (1 at 2.66, 2 at 2.95 and 2 at 3.37 Å)"}, "lowest_mixture_of_other_formulas": [{"formula": "ScZr3Ir2", "space_group": "Pmc2_1", "share_of_atoms": 0.667, "formation_energy_eV_per_atom": -0.801, "structure_is_from": "Alexandria"}, {"formula": "Sc11Ir4", "space_group": "Fm-3m", "share_of_atoms": 0.238, "formation_energy_eV_per_atom": -0.746, "structure_is_from": "the Materials Project"}, {"formula": "ScIr", "space_group": "Pm-3m", "share_of_atoms": 0.095, "formation_energy_eV_per_atom": -1.122, "structure_is_from": "the Materials Project"}], "energy_above_that_mixture_meV_per_atom": -19}, "notes_on_the_results": {"notes": ["The relaxed crystal is itself among the listed phases, one built by analogy with a form of ScIrGe.", "No lower state came from starting with parallel or opposed spins."]}, "run_times": {"relaxation_and_ground_state": ["The learned potential PET-MAD, first guess at the structure, which DFT may not use (12 atoms): 13 s on 4 vCPUs (AMD EPYC).", "r²SCAN single point, 13 runs (12 atoms): from 14 s (144 k-points, light settings) to 38 s (144 k-points, spin-polarised, light settings) on 4 vCPUs (AMD EPYC), summing to 6.1 min.", "r²SCAN single point, 4 runs (spin-polarised, light settings): from 6 s (12 atoms, 144 k-points) to 25 s (24 atoms, 72 k-points) on 16 vCPUs (AMD EPYC), summing to 63 s.", "r²SCAN relaxation, 2 runs (12 atoms): 13 s (160 k-points, 7 steps) and 15 s (360 k-points, 4 steps) on 16 vCPUs (AMD EPYC).", "r²SCAN single point with band energies (12 atoms, 200 k-points, bands at 176 k-points): 11 s on 16 vCPUs (AMD EPYC).", "r²SCAN single point with density of states (12 atoms, 108 k-points, 864-point k-mesh for the density of states): 11 s on 16 vCPUs (AMD EPYC).", "r²SCAN+SOC single point with density of states (12 atoms, 108 k-points, 864-point k-mesh for the density of states): 45 s on 16 vCPUs (AMD EPYC).", "Together these used 68 vCPU-minutes."]}}